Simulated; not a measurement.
{"formula": "Sc3MgZr2", "space_group": "P4/mmm", "property": "relaxed structure and formation energy", "method": {"name": "r²SCAN", "program": "dft", "known_error": "On alloys and other crystals with few anions or none in our tests, it missed measured formation enthalpies by 0.05 eV per atom and volumes by 1.5% on average. Its competing phases and elements may have used any of our builds. Put on one zero, their energies agreed within 0.13 meV per atom in nine of ten, but about one magnetic run in fifty ended in another state."}, "notes": ["A learned potential took the relaxation's first steps, and DFT finished it. No distortion of lower symmetry was looked for, except any that an order of spins or orbitals brings, so the crystal may be unstable against one.", "The hull is built from a list of measured and predicted phases of these elements, in the same method. Most of those were relaxed by a learned potential and then loosely by DFT, which in a few left the potential's cell as it was.", "In our tests the cohesive energies of 22 transition metals missed by 0.4 eV per atom on average, and a compound carries its elements' errors in proportion.", "The states at the Fermi level are averaged over about 0.1 eV.", "A label such as Sc1 counts that element's sites, in the structure's order.", "The formation energy is relative to hcp Sc (ferromagnetic in r²SCAN, unlike the real metal; the moments lower that metal by about 40 meV per Sc atom), hcp Mg and ω-Zr (lower in r²SCAN than its usual form).", "Our list of phases has no other structure of this formula, so none was compared."], "values": {"formation_energy_eV_per_atom": -0.004, "energy_above_hull_meV_per_atom": 21, "cohesive_energy_eV_per_atom": 4.2, "band_gap_eV": 0.0, "states_at_fermi_level_per_eV_per_atom": 1.11, "unenhanced_sommerfeld_coefficient_mJ_per_K2_per_mol_of_atoms": 2.61, "density_g_per_cm3": 3.98, "volume_Å3_per_atom": 23.78, "magnetic_order": "none", "list_of_orders": [{"order": "parallel spins", "energy_meV_per_magnetic_atom": -1.7}, {"order": "no moments", "energy_meV_per_magnetic_atom": 0}], "dimensions_of_bonding": 3, "is_polar": false, "nearest_neighbours_Å": {"Sc–Zr": 3.16, "Sc–Mg": 3.24, "Sc–Sc": 3.25}, "neighbours": {"Sc1": "4 Sc at 3.25 Å and 8 Zr at 3.25 Å [cuboctahedron]", "Sc2": "4 Zr at 3.16 Å, 4 Mg at 3.24 Å and 4 Sc at 3.25 Å [cuboctahedron]", "Mg": "8 Sc at 3.24 Å and 4 Mg at 3.25 Å [cuboctahedron]", "Zr": "8 Sc (4 at 3.16 and 4 at 3.25 Å) and 4 Zr at 3.25 Å [cuboctahedron]"}, "lowest_mixture_of_other_formulas": [{"formula": "Sc2MgZr", "space_group": "P4/mmm", "share_of_atoms": 0.667, "formation_energy_eV_per_atom": -0.032, "structure_is_from": "OQMD"}, {"formula": "ScZr8", "space_group": "P6/mmm", "share_of_atoms": 0.188, "formation_energy_eV_per_atom": -0.02, "structure_is_by_analogy": true}, {"formula": "Sc", "share_of_atoms": 0.146}], "energy_above_that_mixture_meV_per_atom": 21}, "structure": {"cell": {"a": 3.252, "c": 13.495}, "sites": [["Sc", "1a", 0, 0, 0], ["Sc", "2g", 0, 0, 0.3309], ["Mg", "1d", 0.5, 0.5, 0.5], ["Zr", "2h", 0.5, 0.5, 0.1707]], "relaxed_in": "r²SCAN", "before_relaxation": {"source": "a calculated one from the Alexandria database", "space_group": "P4/mmm", "cell": {"a": 3.237, "c": 13.5}, "sites": [["Sc", "1a", 0, 0, 0], ["Sc", "2g", 0, 0, 0.3295], ["Mg", "1d", 0.5, 0.5, 0.5], ["Zr", "2h", 0.5, 0.5, 0.1704]]}}, "notes_on_the_results": {"notes": ["No state is clearly lower than this one, of those found from eight collinear starts. The list's distances and energies, per magnetic atom, are from rougher runs with fewer k-points, on the structure relaxed from parallel spins. With the two compared states relaxed and with the full k-points, the lowest of them lies 0.1 meV per magnetic atom below this state, which is too little to count. The atoms that count as magnetic here are 1/3 of the Sc."]}, "run_times": {"relaxation_and_ground_state": ["The learned potential PET-MAD, first guess at the structure, which DFT may not use (6 atoms): 15 s on 4 vCPUs (AMD EPYC).", "r²SCAN single point, 18 runs: from 8 s (6 atoms, 288 k-points, light settings) to 46 s (6 atoms, 676 k-points, spin-polarised) on 4 vCPUs (AMD EPYC), summing to 7.3 min.", "r²SCAN single point, 2 runs (12 atoms, 144 k-points, spin-polarised, light settings): 12 to 15 s each on 16 vCPUs (AMD EPYC).", "r²SCAN relaxation (6 atoms, 256 k-points, 5 steps): 15 s on 4 vCPUs (AMD EPYC).", "r²SCAN single point with band energies (6 atoms, 288 k-points, bands at 169 k-points): 11 s on 4 vCPUs (AMD EPYC).", "Together these used 39 vCPU-minutes."]}}